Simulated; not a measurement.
{"formula": "La2FeCoGe2C", "space_group": "Cm", "property": "altermagnetism and spin splitting", "method": {"name": "r²SCAN", "program": "dft", "known_error": "Its classing of a given order agreed with a second analysis for all 137 antiferromagnets in our tests, so it is as sure as the calculated order and structure."}, "notes": ["In the calculated order, spins are opposed in half of the Co–Fe pairs at 3.10 Å and in all at 3.57 Å. The real crystal's pattern can be another.", "The remaining notes are on the crystal's structure and ground state.", "r²SCAN puts the magnetic metals Cr, Fe and Co too low in energy beside many of their compounds, so one that has been made can seem unstable, most of all where that element is among its competing phases.", "r²SCAN can give a metal moments that are too large, or that the real one lacks, and can choose the wrong order."], "caution": "The crystal's structure or ground state is in some doubt; see the notes after the results.", "values": {"is_altermagnet": false, "largest_spin_moment_within_a_sphere_μB": 1.77}, "structure": {"cell": {"a": 11.26, "b": 4.095, "c": 7.203, "beta": 127.57}, "sites": [["La", "2a", 0, 0, 0], ["La", "2a", 0.1075, 0, 0.5939], ["Fe", "2a", 0.369, 0, 0.2217], ["Co", "2a", 0.7361, 0, 0.3734], ["Ge", "2a", 0.3672, 0, 0.5533], ["Ge", "2a", 0.7378, 0, 0.0388], ["C", "2a", 0.5525, 0, 0.2969]], "relaxed_in": "r²SCAN", "starting_structure": "a calculated one from the Open Quantum Materials Database"}, "ground_state": {"method": "r²SCAN", "program": "dft", "energy_above_hull_meV_per_atom": 50, "magnetic_order": "antiferromagnetic"}, "notes_on_the_results": {"notes": ["It isn't an altermagnet, since a translation takes one spin's atoms to the other's, which makes the two spins' bands the same at every k-point. None of the orders that were searched is one.", "The remaining notes are on the crystal's structure and ground state.", "In its magnetic order, a distortion strains the crystal by up to 0.6% and shifts atoms by up to 0.04 Å, which is averaged out in the structure that is given."]}}